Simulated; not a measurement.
{"formula": "ZrZnGe2", "space_group": "P4/nmm", "property": "plasma frequency and Fermi velocity", "method": {"name": "r²SCAN", "program": "The DFT code and BoltzTraP2 26.3.1", "known_error": "In our tests on 28 metals, its plasma frequencies missed the measured ones by 13% in the median and were mostly too high, most of all in the magnets Fe and FeSn, at 1.7 and 2.6 times the measured."}, "notes": ["BoltzTraP2 interpolated the bands from 13312 irreducible k-points. The sums over the Fermi surface are at 300 K, without spin–orbit coupling. The plasma frequency is Drude's, unscreened. All electrons are taken to have one mean free path λ, which isn't calculated. Correlations that make electrons heavier are left out."], "values": {"plasma_frequency_eV": 2.71, "rms_fermi_velocity_1e5_m_per_s": 6.23, "resistivity_times_mean_free_path_1e-16_ohm_m2": 44.9, "lowest_plasma_frequency_eV": 1.54, "highest_plasma_frequency_eV": 3.13, "resistivity_times_mean_free_path_along_best_axis_1e-16_ohm_m2": 34.9, "resistivity_times_mean_free_path_along_worst_axis_1e-16_ohm_m2": 105}, "structure": {"origin_choice": 2, "cell": {"a": 3.813, "c": 9.471}, "sites": [["Zr", "2c", 0.25, 0.25, 0.2701], ["Zn", "2a", 0.75, 0.25, 0], ["Ge", "2b", 0.75, 0.25, 0.5], ["Ge", "2c", 0.25, 0.25, 0.8102]], "relaxed_in": "r²SCAN", "starting_structure": "a calculated one from the Alexandria database"}, "ground_state": {"method": "r²SCAN", "program": "dft", "energy_above_hull_meV_per_atom": 5, "magnetic_order": "none"}, "notes_on_the_results": {"notes": ["The plasma frequency is 3.13 eV in the ab plane and 1.54 along c, with a root mean square of 2.71. On their own k-mesh, these sums have 0.12 states per eV and atom at the Fermi level.", "The resistivity times λ is 34.9 × 10⁻¹⁶ Ω m² in the ab plane and 105 along c, with a harmonic mean of 44.9."]}, "run_times": {"this_property": ["r²SCAN single point with band energies, 2 runs (8 atoms, 300 k-points): 18 s (bands at 147 k-points) and 19 s (bands at 72 k-points) on 4 vCPUs (AMD EPYC).", "r²SCAN single point with band energies, 17 runs (8 atoms, 300 k-points): from 9 s (bands at 360 k-points) to 70 s (bands at 2,663 k-points) on 16 vCPUs (AMD EPYC), summing to 6.8 min.", "BoltzTraP2, band interpolation and Boltzmann transport, 5 runs (8 atoms, 4 bands): from 4 s (72 irreducible k-points) to 36 s (2,394 irreducible k-points) on 4 vCPUs (AMD EPYC), summing to 61 s.", "BoltzTraP2, band interpolation and Boltzmann transport, 2 runs (8 atoms, 4 bands): 3.0 min (6,500 irreducible k-points) and 19 min (13,312 irreducible k-points) on 32 vCPUs (Intel Xeon).", "Together these used 14 vCPU-hours."]}}